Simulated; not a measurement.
{"material": "amorphous SiO₂/largely crystalline HfO₂ with an oxide layer of 50% In and 50% Sc", "family": "dipole layers between amorphous silica and largely crystalline hafnia", "design": {"dopant": "In", "codopant": "Sc", "share": 50}, "added_cations_1e14_per_cm2": {"In": 3.63, "Sc": 3.63}, "method": "Learned potentials made this structure. NEP89 quenched the two films, and PET-MAD relaxed them, and then, with every mass set to 25 u, melted the middle of the stack at 5000 K, held it at 3200 K for 4.5 ps, cooled it to 1400 K in 9 ps and then to 100 K, and relaxed it. r²SCAN at 500 eV (PAW, Γ point, dipole correction) then relaxed it for up to 12 steps, towards 0.12 eV/Å. Atoms tagged 0 stayed where the potentials put them, and those tagged 2 moved as one body. The undoped stacks' and crystalline oxides' values were calculated beforehand in the DFT code, with the same PAW files. A threshold shift is the vacuum step of a blank, which is the same stack with a layer of HfO₂, less this stack's.", "check_against_measurements": "This method missed its check: for six elements, differences between mean shifts were 0.32 V off, where 0.25 was allowed and predicting no change gives 0.44. That supports a large change's direction, and not its size. The other quantities are unchecked. No measured shift was compared for In. Measured with Sc alone, in other stacks: −0.05 V for a whole film of its oxide, with fixed charge taken out (Adachi et al., ECS Transactions 11(4), 157, 2007).", "limits": "There is no silicon channel, gate metal or fixed charge, and the layer was put at the interface by hand. The potentials have no explicit long-range electrostatics. PET-MAD's energies favour large dipoles more than r²SCAN's do, so it probably exaggerates differences between layers. The slab's free faces can set its gap. The melt's height is fixed by an assumed volume for each oxide, which the added thickness mostly repeats.", "note": "This is one small glass. Its step scatters from glass to glass by 0.6 to 1.2 V, depending on the layer, so only the mean of many is a prediction. A state's shares are as the DFT code divides it among the atoms, and another division would give other shares.", "zero_of_the_shifts": "The blank only adds HfO₂ to HfO₂, which should shift nothing, yet its vacuum step lies 0.26 ± 0.05 V from that of the stack with no layer, for an unknown cause. So the zero of these shifts is unsure by about that much, and those from the blank were mostly more negative than the measured ones. This layer's mean shift is negative from the blank and positive from the stack with no layer, so the calculation doesn't show which way it moves a threshold.", "threshold_shift_of_all_cells_V": {"mean": -0.08, "standard_error": 0.066, "cells": 127, "mean_from_the_stack_with_no_layer": 0.192}, "r2SCAN": {"vacuum_step_hafnia_less_silica_eV": -1.101, "slab_gap_eV": 3.112, "highest_filled_state_shares": {"Si": 0.0, "O": 0.96, "Hf": 0.03, "Sc": 0.0, "In": 0.01}, "lowest_empty_state_shares": {"Si": 0.03, "O": 0.5, "Hf": 0.03, "Sc": 0.03, "In": 0.41}, "threshold_shift_V": -0.442, "largest_force_left_eV_per_angstrom": 0.076, "dopants": {"In": {"effective_coordination_number": 4.36, "oxygen_bond_angstrom": 2.128, "share_of_its_oxygens_on_Si": 0.33, "share_of_its_oxygens_on_Hf": 0.6}, "Sc": {"effective_coordination_number": 4.45, "oxygen_bond_angstrom": 2.063, "share_of_its_oxygens_on_Si": 0.29, "share_of_its_oxygens_on_Hf": 0.71}}, "Si_O_Si_bridges": 41, "oxygens_on_one_Si": 14, "O_O_bonds": 0}, "structure_from_the_learned_potentials": {"cell_angstrom": [10.5, 10.5, 29.0], "elements": "Si O Si Si Si O O O O Si O O Si O O O O O Si O O Si O O Si Si O Si O Si O O O O Si O O Si O Si O O O Si Si O Si Si Si O Si O O O Si O O O O O O O O Si O O O O O Si O O Hf O Hf O O O O O O Hf O O O Hf Hf O Hf O O Hf Hf Hf O O Hf O Hf O O Hf Hf Hf O Hf O O O Hf O O Hf Hf Hf O O O O O O Hf O O Hf O O O O O O O O O O Hf O O Hf Hf O O O O Sc Sc In O O In O Sc O Sc O In O O O O O In O O", "tags": "00001001110001000001110011011001110110111000011011000011100110111100100022121212221221212222211121112112212222112212212112211122222111111211111111111111111111111111", "positions_angstrom": [[8.664, 9.329, 6.371], [10.185, 8.838, 6.31], [7.684, 6.596, 6.224], [7.259, 2.282, 8.65], [7.77, 8.635, 11.799], [2.057, 10.131, 6.292], [5.978, 1.662, 7.856], [2.505, 5.666, 11.248], [5.196, 0.932, 12.37], [2.819, 2.396, 9.19], [9.453, 3.037, 5.377], [3.985, 9.291, 7.767], [4.941, 5.082, 6.397], [9.859, 9.885, 9.7], [10.035, 4.465, 7.626], [1.264, 8.725, 8.356], [8.048, 9.364, 7.891], [1.68, 3.224, 8.423], [7.469, 8.053, 8.69], [2.002, 1.084, 12.967], [3.679, 7.377, 9.835], [1.422, 1.008, 11.452], [6.226, 5.941, 5.881], [8.746, 0.332, 5.76], [5.275, 4.348, 9.298], [3.968, 6.33, 11.074], [8.416, 2.32, 7.534], [9.121, 0.519, 10.622], [4.206, 3.158, 9.38], [5.539, 1.998, 6.31], [4.389, 0.881, 6.04], [0.663, 7.629, 10.62], [8.51, 7.502, 15.182], [7.955, 1.369, 9.858], [3.386, 0.126, 7.081], [2.343, 2.101, 10.701], [0.363, 5.046, 9.976], [2.026, 5.938, 6.244], [8.489, 10.119, 11.85], [4.846, 9.852, 11.962], [6.768, 3.699, 9.253], [6.88, 1.986, 5.387], [7.811, 8.13, 5.622], [4.512, 8.522, 9.068], [0.859, 4.606, 8.54], [8.037, 10.414, 15.781], [8.826, 2.936, 14.437], [1.22, 8.806, 6.734], [0.944, 6.085, 11.065], [5.104, 5.269, 10.592], [9.922, 4.499, 5.997], [8.8, 5.603, 5.602], [1.813, 5.718, 7.845], [5.887, 7.891, 8.55], [7.068, 7.226, 15.868], [0.183, 5.77, 12.402], [6.329, 9.18, 12.495], [4.932, 5.23, 8.001], [3.539, 5.602, 5.779], [1.673, 10.04, 10.76], [5.584, 1.533, 15.099], [0.9, 5.006, 5.481], [4.792, 9.587, 10.349], [0.748, 9.043, 9.848], [7.721, 8.146, 10.266], [8.424, 7.492, 12.644], [4.967, 3.49, 6.086], [1.839, 7.519, 5.991], [10.346, 1.399, 11.247], [8.409, 1.913, 5.963], [7.998, 6.759, 7.838], [3.024, 1.074, 8.325], [6.108, 5.22, 22.097], [7.22, 3.47, 21.807], [1.172, 3.011, 16.234], [9.942, 10.468, 21.609], [3.59, 1.233, 18.791], [7.551, 1.721, 23.621], [0.408, 6.042, 15.098], [4.742, 1.718, 23.573], [9.94, 3.463, 21.605], [3.444, 10.467, 23.196], [0.569, 5.192, 20.034], [1.972, 10.467, 21.804], [7.222, 10.472, 21.807], [9.623, 8.996, 16.288], [0.857, 1.717, 22.086], [5.939, 1.66, 20.042], [0.858, 8.718, 22.089], [2.3, 8.718, 23.618], [2.299, 1.72, 23.612], [8.696, 3.468, 23.194], [0.858, 5.216, 22.087], [9.556, 3.908, 19.35], [1.814, 1.342, 17.158], [7.429, 7.765, 17.341], [6.109, 8.722, 22.095], [5.086, 7.149, 18.182], [10.47, 7.018, 19.337], [6.149, 5.341, 19.952], [4.692, 10.47, 21.613], [7.037, 7.073, 19.19], [3.941, 1.342, 16.708], [8.696, 10.47, 23.196], [7.553, 5.219, 23.623], [1.695, 6.393, 16.533], [9.994, 1.718, 23.565], [4.743, 5.219, 23.572], [1.971, 6.968, 21.805], [6.106, 1.721, 22.096], [0.486, 9.258, 14.974], [5.821, 8.065, 15.218], [3.445, 6.967, 23.197], [3.442, 3.468, 23.196], [9.417, 10.14, 19.622], [9.939, 6.966, 21.605], [4.742, 8.717, 23.568], [3.323, 7.181, 15.64], [2.299, 5.217, 23.618], [0.753, 8.9, 19.977], [0.571, 1.346, 19.904], [8.698, 6.968, 23.197], [7.552, 8.724, 23.622], [8.732, 8.286, 19.608], [5.078, 10.45, 19.476], [10.432, 7.429, 17.335], [4.691, 6.968, 21.612], [9.994, 5.216, 23.562], [4.691, 3.468, 21.613], [1.971, 3.469, 21.8], [9.994, 8.713, 23.565], [4.813, 4.194, 14.076], [10.42, 10.117, 17.841], [3.386, 9.275, 19.12], [5.525, 10.496, 17.441], [9.434, 6.145, 13.82], [10.391, 2.783, 14.74], [7.22, 6.971, 21.812], [1.778, 0.197, 18.828], [7.213, 1.278, 17.13], [7.869, 0.333, 18.692], [6.054, 8.712, 20.031], [8.743, 5.744, 19.086], [6.432, 5.728, 15.675], [4.695, 6.31, 14.345], [4.552, 8.51, 16.728], [6.974, 0.42, 13.882], [5.523, 2.826, 17.295], [7.847, 3.008, 18.686], [4.067, 2.28, 13.5], [2.953, 2.28, 15.204], [6.028, 3.457, 19.252], [7.951, 2.743, 15.849], [6.166, 3.725, 15.493], [10.473, 3.542, 17.718], [2.253, 9.92, 14.247], [2.01, 6.787, 18.564], [3.407, 10.014, 15.98], [8.401, 4.47, 14.051], [3.67, 9.326, 12.895], [4.5, 6.813, 12.503], [3.658, 7.234, 19.682], [8.176, 1.952, 13.35], [2.327, 4.566, 16.553]]}, "structure_after_r2SCAN": {"cell_angstrom": [10.5, 10.5, 29.0], "elements": "Si O Si Si Si O O O O Si O O Si O O O O O Si O O Si O O Si Si O Si O Si O O O O Si O O Si O Si O O O Si Si O Si Si Si O Si O O O Si O O O O O O O O Si O O O O O Si O O Hf O Hf O O O O O O Hf O O O Hf Hf O Hf O O Hf Hf Hf O O Hf O Hf O O Hf Hf Hf O Hf O O O Hf O O Hf Hf Hf O O O O O O Hf O O Hf O O O O O O O O O O Hf O O Hf Hf O O O O Sc Sc In O O In O Sc O Sc O In O O O O O In O O", "tags": "00001001110001000001110011011001110110111000011011000011100110111100100022121212221221212222211121112112212222112212212112211122222111111211111111111111111111111111", "positions_angstrom": [[8.664, 9.329, 6.371], [10.185, 8.838, 6.31], [7.684, 6.596, 6.224], [7.259, 2.282, 8.65], [7.697, 8.707, 11.78], [2.057, 10.131, 6.292], [5.978, 1.662, 7.856], [2.482, 5.773, 11.364], [4.923, 0.925, 12.32], [2.816, 2.389, 9.197], [9.453, 3.037, 5.377], [3.985, 9.291, 7.767], [4.941, 5.082, 6.397], [9.834, 9.9, 9.668], [10.035, 4.465, 7.626], [1.264, 8.725, 8.356], [8.048, 9.364, 7.891], [1.68, 3.224, 8.423], [7.469, 8.053, 8.69], [1.855, 1.01, 12.961], [3.653, 7.351, 9.764], [1.359, 1.007, 11.422], [6.226, 5.941, 5.881], [8.746, 0.332, 5.76], [5.266, 4.336, 9.29], [3.958, 6.356, 11.031], [8.416, 2.32, 7.534], [9.09, 0.526, 10.597], [4.205, 3.137, 9.367], [5.539, 1.998, 6.31], [4.389, 0.881, 6.04], [0.616, 7.646, 10.618], [8.172, 7.484, 15.086], [7.915, 1.359, 9.843], [3.386, 0.126, 7.081], [2.346, 2.095, 10.724], [0.414, 5.048, 10.002], [2.026, 5.938, 6.244], [8.475, 10.148, 11.826], [4.699, 9.83, 11.918], [6.765, 3.705, 9.238], [6.88, 1.986, 5.387], [7.811, 8.13, 5.622], [4.512, 8.522, 9.068], [0.859, 4.606, 8.54], [7.631, 10.542, 15.624], [8.472, 3.044, 14.228], [1.22, 8.806, 6.734], [0.909, 6.12, 11.114], [5.044, 5.238, 10.583], [9.922, 4.499, 5.997], [8.8, 5.603, 5.602], [1.813, 5.718, 7.845], [5.887, 7.891, 8.55], [6.684, 7.327, 15.7], [0.133, 5.858, 12.464], [6.239, 9.271, 12.419], [4.932, 5.23, 8.001], [3.539, 5.602, 5.779], [1.634, 10.054, 10.725], [5.168, 1.708, 14.932], [0.9, 5.006, 5.481], [4.718, 9.597, 10.307], [0.711, 9.049, 9.829], [7.696, 8.184, 10.257], [8.362, 7.559, 12.607], [4.967, 3.49, 6.086], [1.839, 7.519, 5.991], [10.308, 1.439, 11.176], [8.409, 1.913, 5.963], [7.998, 6.759, 7.838], [3.024, 1.074, 8.325], [5.545, 5.426, 21.897], [6.657, 3.677, 21.606], [0.789, 3.47, 15.999], [9.378, 10.674, 21.409], [3.1, 1.487, 18.58], [6.988, 1.928, 23.42], [0.054, 5.644, 15.226], [4.179, 1.924, 23.372], [9.377, 3.67, 21.405], [2.881, 10.674, 22.995], [0.042, 5.392, 19.832], [1.409, 10.673, 21.603], [6.659, 10.679, 21.607], [9.222, 9.12, 16.078], [0.294, 1.924, 21.886], [5.426, 1.877, 19.837], [0.295, 8.924, 21.888], [1.737, 8.925, 23.418], [1.736, 1.926, 23.412], [8.133, 3.674, 22.993], [0.295, 5.423, 21.887], [9.069, 4.099, 19.115], [1.337, 1.69, 16.92], [6.969, 7.972, 17.147], [5.546, 8.928, 21.895], [4.597, 7.385, 17.922], [9.954, 7.213, 19.145], [5.595, 5.566, 19.74], [4.129, 10.677, 21.412], [6.543, 7.28, 18.993], [3.451, 1.626, 16.505], [8.132, 10.676, 22.995], [6.99, 5.425, 23.423], [1.352, 6.603, 16.441], [9.431, 1.925, 23.365], [4.18, 5.425, 23.371], [1.407, 7.174, 21.605], [5.543, 1.927, 21.896], [0.152, 9.065, 14.775], [5.467, 8.182, 15.01], [2.882, 7.173, 22.997], [2.879, 3.674, 22.996], [8.963, 10.333, 19.411], [9.376, 7.173, 21.405], [4.179, 8.924, 23.368], [2.855, 7.49, 15.364], [1.736, 5.424, 23.417], [0.22, 9.088, 19.781], [0.036, 1.536, 19.672], [8.135, 7.174, 22.996], [6.989, 8.93, 23.422], [8.218, 8.493, 19.403], [4.542, 10.681, 19.286], [9.99, 7.572, 17.134], [4.128, 7.174, 21.412], [9.431, 5.422, 23.362], [4.128, 3.674, 21.413], [1.408, 3.676, 21.6], [9.431, 8.919, 23.364], [4.468, 4.351, 13.831], [9.973, 10.291, 17.586], [2.862, 9.522, 18.864], [5.077, 10.714, 17.27], [9.233, 6.158, 13.793], [10.022, 2.882, 14.56], [6.657, 7.178, 21.612], [1.277, 0.486, 18.533], [6.77, 1.476, 16.964], [7.419, 0.549, 18.519], [5.485, 8.904, 19.822], [8.224, 5.94, 18.859], [6.015, 5.846, 15.545], [4.33, 6.45, 14.196], [4.236, 8.794, 16.508], [6.625, 0.581, 13.774], [5.091, 3.013, 17.095], [7.357, 3.207, 18.464], [3.698, 2.362, 13.342], [2.6, 2.718, 15.05], [5.529, 3.67, 19.036], [7.542, 2.879, 15.614], [5.746, 3.856, 15.278], [10.031, 3.755, 17.515], [1.99, 9.67, 14.096], [1.53, 7.012, 18.436], [2.991, 10.269, 15.804], [8.084, 4.585, 13.798], [3.512, 9.236, 12.798], [4.602, 6.942, 12.365], [3.208, 7.498, 19.458], [7.853, 2.043, 13.141], [2.114, 4.859, 16.652]]}, "run_times": ["melt and quench of 2 cells with the learned potential PET-MAD, 64 runs (164 atoms): 2,557 to 7,213 s each on 4 vCPUs (AMD EPYC, Intel Xeon).", "r²SCAN relaxation, 128 runs (164 atoms): 101 to 719 s each on 16 vCPUs (AMD EPYC, Intel Xeon).", "HSE06 single point, 4 runs (164 atoms): 594 to 761 s each on 16 vCPUs (AMD EPYC, Intel Xeon)."]}